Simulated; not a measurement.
{"fragment": "SiH2SiH2", "formula": "Si2H4", "face": "CsCl-type RuSi(110)", "about": "Part of a network of reactions for the thermal atomic layer deposition of RuSi on itself. The slab was cut from the crystal at rev-vdW-DF2's lattice (a = 2.931 Å), and is 6.3 Å thick, with its lowest 50% of atoms held and Ru and Si outermost. In rev-vdW-DF2 it had the lowest surface energy of 8 endings of 5 low-index faces that aren't polar, each in its smallest cell, at chemical potentials midway between those of the film's equilibria with its two neighbouring solids. In rev-vdW-DF2's tests of this slab with Cl, CO and an adatom, a finer k-mesh than the energies' moved an energy of adsorption by up to 0.03 eV (1.5%), a wider cell (where the site was the same) by 0.02 eV (1.1%), and more held layers by 0.04 eV (2.2%), where the percentages are of those energies' mean size. The film is taken to be this form of the crystal, though it may grow in another, or be amorphous.", "method": "Plane-wave PAW DFT. rev-vdW-DF2 made the structures and vibrations, from starts that learned potentials proposed, and r²SCAN+rVV10, optB88-vdW and RPBE are single points on those structures. optB88-vdW is close kin to rev-vdW-DF2, so their agreement shows little, and RPBE has no dispersion, so it binds large fragments too weakly. A star marks what is adsorbed. Each fragment is alone in its cell on a clean face, where a film that grows is crowded and rough. Energies are electronic, with no zero-point energy unless they say so. The slab is Ru32Si32, with its lowest 32 atoms held, in a cell of 0.97 nm² by 22.5 Å, with a dipole correction. Its k-mesh is 2×2 shifted for structures and 3×3 for energies, which are extrapolated from a Gaussian smearing of 0.2 eV. Each energy had a search for lower electronic states. rev-vdW-DF2's also tested for a magnet, and the other methods have spin only where it found one. Free molecules and solids were relaxed in rev-vdW-DF2 too, in cells and meshes of their own, and each method has one cutoff for them and the slab. Atoms count as bonded within 1.22 times the sum of their covalent radii plus 0.1 Å, and hollows of different stacking aren't told apart. Wavenumbers are with the slab held still, so by the reduced mass the stretch of a bond to one of its atoms is too low, by up to about half where that atom is much the lighter.", "search": "The learned potential PET-MAD relaxed 40 starts, which were made by docking it at random sites. It then tried 16 changes to the lowest. Another learned potential relaxed 96 more starts. DFT relaxed 5 of the proposed structures.", "known_errors": ["Against 9 binding energies of H, O and small molecules on Ru, Rh and Ir, derived from measurements, the mean absolute error was 0.33 eV (29% of the mean size) in rev-vdW-DF2, 0.49 (43%) in r²SCAN+rVV10, 0.33 (29%) in optB88-vdW and 0.29 (25%) in RPBE. In rev-vdW-DF2, all of them were too strong. RPBE's error is mostly that of NH₃ and two alkanes, which it binds too weakly or not at all. In rev-vdW-DF2, 7 differences between them of over 0.2 eV (0.61 on average) were 25% off, and 100% had the right sign. So rev-vdW-DF2 missed our pass mark (0.2 eV and 25%, with differences under 50% off and 85% right in sign). Trends between faces are barely tested. No measured case had a halogen, a precursor or a large ligand, or was on Mo or a compound.", "A random 75 early fragments were searched again, about three times as hard and from another seed. In rev-vdW-DF2 that found a state over 0.1 eV lower (3% of a mean formation energy) in 6 of them, by at most 0.8 eV. The larger ones among them had had about 50 to 65 starts on PET-MAD, where later ones have 112."], "first_starts_that_became_something_else_on_PET-MAD": {"2 SiH2*": 5, "SiHSiH* + 2 H*": 1, "SiH2SiH* + H*": 1}, "formation_energy_eV": {"reaction": "2 SiH4(g) → SiH2SiH2* + 2 H2(g)", "rev-vdW-DF2": -1.92, "r²SCAN+rVV10": -1.98, "optB88-vdW": -1.7, "RPBE": -1.07, "range": "0.91 eV, 55% of their mean size (0.28 eV without RPBE)", "signs": "agree"}, "in_rev-vdW-DF2": {"bonded": "Si to 2 Ru and 1 Si; Si to 2 Ru", "bonds_to_the_slab_Å": {"Si1–Ru(s)": [2.45, 2.47], "Si1–Si(s)": [2.93], "Si4–Ru(s)": [2.45, 2.47]}, "own_bonds_Å": {"Si1–H2": 1.5, "Si1–H3": 1.5, "Si4–H5": 1.5, "Si4–H6": 1.5}, "bader_charge_e": 0.54, "bader_charges_e": {"Si1": 1.55, "H2": -0.64, "H3": -0.64, "Si4": 1.55, "H5": -0.64, "H6": -0.64}, "work_function_eV": {"clean": 5.14, "with_it": 5.26}, "d_band_centre_of_the_bonded_atoms_when_clean_eV": -1.33, "largest_move_of_a_slab_atom_Å": 0.17, "wavenumbers_cm-1": "98 101 170 199 308 319 468 478 506 512 561 575 940 954 2085 2091 2092 2097", "poses_and_their_eV_above_it_on_the_structures_mesh": [["Si to 2 Ru and 1 Si; Si to 2 Ru", 0.0], ["Si to 2 Ru and 1 Si (×2); H to 1 Ru (×2)", 0.1], ["Si to 2 Ru and 1 Si (×2); H to 1 Ru (×2)", 0.32], ["Si to 2 Ru and 1 Si (×2); H to 1 Ru (×3)", 0.32], ["Si to 2 Ru and 1 Si; H to 1 Ru; Si to 1 Ru and 1 Si", 0.34]], "structure_Å": "Si1 0.00 0.00 1.97; H2 -0.95 0.73 2.87; H3 1.01 -0.64 2.87; Si4 -1.73 -2.45 1.97; H5 -2.74 -1.80 2.87; H6 -0.79 -3.19 2.87; Si(s) -1.76 1.19 -0.05; Ru(s) 0.80 1.13 -0.08; Ru(s) -0.86 -1.23 0.03; Ru(s) -2.54 -3.58 -0.08"}, "run_times": ["a search for a fragment's poses with the learned potential PET-MAD (70 atoms): 146 s on 16 vCPUs (AMD EPYC).", "relaxations with a learned potential, and not DFT (70 atoms): 8 s on one shared H100.", "rev-vdW-DF2 relaxation of a slab, 6 runs (64 to 70 atoms): 22 to 59 s each on 16 vCPUs (AMD EPYC, Intel Xeon).", "rev-vdW-DF2 single point on a slab, with a search for lower electronic states, 4 runs (64 to 70 atoms): 13 to 473 s each on 16 vCPUs (AMD EPYC, Intel Xeon).", "r²SCAN+rVV10 single point on a slab, with a search for lower electronic states, 2 runs (64 to 70 atoms): 57 to 73 s each on 16 vCPUs (AMD EPYC).", "optB88-vdW single point on a slab, with a search for lower electronic states, 2 runs (64 to 70 atoms): 25 to 31 s each on 16 vCPUs (AMD EPYC).", "RPBE single point on a slab, with a search for lower electronic states, 2 runs (64 to 70 atoms): 15 to 30 s each on 16 vCPUs (AMD EPYC).", "rev-vdW-DF2 force constants of an adsorbate by finite differences in the DFT code (70 atoms): 294 s on 16 vCPUs (AMD EPYC)."]}